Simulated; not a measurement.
{"formula": "RbZn4As3", "space_group": "P4/mmm", "property": "electric field gradients and quadrupole couplings", "method": {"name": "r²SCAN", "program": "dft", "known_error": "In our tests on 74 crystals, 83 quadrupole couplings of various elements lay typically 10% from the measured ones, and within 25% four times in five, though small ones can be far off."}, "notes": ["The gradients are for atoms at rest. Vzz is the tensor's principal value of largest size. A coupling is the size of eQVzz/h, for the isotope's tabulated quadrupole moment Q (Stone, IAEA, INDC(NDS)-0833, 2021). A site's number counts its element's sites in the structure's order."], "caution": "The crystal's structure or ground state is in some doubt; see the notes after the results.", "values": {"sites": {"Rb": {"Vzz_1e21_V_per_m2": -1.19, "asymmetry": 0.0, "isotope": "87Rb", "quadrupole_coupling_size_MHz": 3.84, "highest_NQR_line_MHz": 1.92}, "Zn": {"Vzz_1e21_V_per_m2": -4.95, "asymmetry": 0.6, "isotope": "67Zn", "quadrupole_coupling_size_MHz": 14.6, "highest_NQR_line_MHz": 4.13}, "As1": {"Vzz_1e21_V_per_m2": 1.11, "asymmetry": 0.0, "Vzz_axis": "along c", "isotope": "75As", "quadrupole_coupling_size_MHz": 8.37, "highest_NQR_line_MHz": 4.18}, "As2": {"Vzz_1e21_V_per_m2": -1.68, "asymmetry": 0.0, "Vzz_axis": "along c", "isotope": "75As", "quadrupole_coupling_size_MHz": 12.6, "highest_NQR_line_MHz": 6.31}}}, "structure": {"cell": {"a": 4.147, "c": 10.429}, "sites": [["Rb", "1a", 0, 0, 0], ["Zn", "4i", 0, 0.5, 0.3426], ["As", "1b", 0, 0, 0.5], ["As", "2h", 0.5, 0.5, 0.2109]], "relaxed_in": "r²SCAN", "starting_structure": "a measured one from the Crystallography Open Database"}, "ground_state": {"method": "r²SCAN", "program": "dft", "energy_above_hull_meV_per_atom": 0, "magnetic_order": "none"}, "notes_on_the_results": {"notes": ["By Löwdin's projections, As1's p orbital along the axis of Vzz holds 1.60 electrons, and the two across it 1.60 each on average; As2's p orbital along the axis of Vzz holds 1.56 electrons, and the two across it 1.51 each on average. These counts move charge from anions to cations, so they compare only between sites with like neighbours, and to about 0.03 electron. In our tests an imbalance of under 0.2 electron followed the gradient poorly.", "The remaining notes are on the crystal's structure and ground state.", "Learned potentials relaxed some other structures of this formula and put them higher, and DFT didn't calculate them, so one may still be lower.", "In r²SCAN, a gap as narrow as this crystal's is often half the real one, or less."]}, "run_times": {"this_property": ["r²SCAN single point with electric field gradients (8 atoms, 256 k-points): 7 s on 4 vCPUs (AMD EPYC).", "r²SCAN single point (8 atoms, 256 k-points): 13 s on 4 vCPUs (AMD EPYC).", "Together these used 80 vCPU-seconds."]}}